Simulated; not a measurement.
{"material": "amorphous SiO₂/largely crystalline HfO₂ with an oxide layer of 75% Ca and 25% V", "family": "dipole layers between amorphous silica and largely crystalline hafnia", "design": {"dopant": "Ca", "codopant": "V", "share": 25}, "added_cations_1e14_per_cm2": {"Ca": 5.44, "V": 1.81}, "method": "Learned potentials made this structure. NEP89 quenched the two films, and PET-MAD relaxed them, and then, with every mass set to 25 u, melted the middle of the stack at 5000 K, held it at 3200 K for 4.5 ps, cooled it to 1400 K in 9 ps and then to 100 K, and relaxed it. r²SCAN at 500 eV (PAW, Γ point, dipole correction) then relaxed it for up to 12 steps, towards 0.12 eV/Å. Atoms tagged 0 stayed where the potentials put them, and those tagged 2 moved as one body. The undoped stacks' and crystalline oxides' values were calculated beforehand in the DFT code, with the same PAW files. A threshold shift is the vacuum step of a blank, which is the same stack with a layer of HfO₂, less this stack's.", "check_against_measurements": "This method missed its check: for six elements, differences between mean shifts were 0.32 V off, where 0.25 was allowed and predicting no change gives 0.44. That supports a large change's direction, and not its size. The other quantities are unchecked. No measured shift was compared for Ca. No measured shift was compared for V.", "limits": "There is no silicon channel, gate metal or fixed charge, and the layer was put at the interface by hand. The potentials have no explicit long-range electrostatics. PET-MAD's energies favour large dipoles more than r²SCAN's do, so it probably exaggerates differences between layers. The slab's free faces can set its gap. The melt's height is fixed by an assumed volume for each oxide, which the added thickness mostly repeats.", "note": "This is one small glass. Its step scatters from glass to glass by 0.6 to 1.2 V, depending on the layer, so only the mean of many is a prediction. A state's shares are as the DFT code divides it among the atoms, and another division would give other shares.", "zero_of_the_shifts": "The blank only adds HfO₂ to HfO₂, which should shift nothing, yet its vacuum step lies 0.26 ± 0.05 V from that of the stack with no layer, for an unknown cause. So the zero of these shifts is unsure by about that much, and those from the blank were mostly more negative than the measured ones.", "threshold_shift_of_all_cells_V": {"mean": -0.585, "standard_error": 0.078, "cells": 127, "mean_from_the_stack_with_no_layer": -0.326}, "r2SCAN": {"vacuum_step_hafnia_less_silica_eV": -0.327, "slab_gap_eV": 1.555, "highest_filled_state_shares": {"Si": 0.0, "O": 0.95, "Hf": 0.04, "Ca": 0.01, "V": 0.0}, "lowest_empty_state_shares": {"Si": 0.0, "O": 0.26, "Hf": 0.03, "Ca": 0.01, "V": 0.7}, "threshold_shift_V": -0.914, "largest_force_left_eV_per_angstrom": 0.073, "dopants": {"Ca": {"effective_coordination_number": 5.09, "oxygen_bond_angstrom": 2.348, "share_of_its_oxygens_on_Si": 0.37, "share_of_its_oxygens_on_Hf": 0.78}, "V": {"effective_coordination_number": 4.33, "oxygen_bond_angstrom": 1.778, "share_of_its_oxygens_on_Si": 0.1, "share_of_its_oxygens_on_Hf": 1.0}}, "Si_O_Si_bridges": 41, "oxygens_on_one_Si": 14, "O_O_bonds": 0}, "structure_from_the_learned_potentials": {"cell_angstrom": [10.5, 10.5, 29.0], "elements": "Si Si O O O O Si Si O Si Si Si O O Si O O O O O Si Si Si O Si Si O O Si Si O Si O O O O O Si Si O O O O O O O O O O O Si O Si O O O Si O O O Si O O O O O O O O Si Si O O O O O Hf Hf Hf O O O Hf O O O O O Hf O Hf O Hf O O O O Hf O O Hf O Hf Hf Hf O O Hf Hf O Hf O O O O O Hf O O O O O Hf Hf Hf O Hf O Hf O O O O O O Hf O O O O O Hf O Hf O O O Ca O V Ca O O O O Ca O Ca O O Ca Ca V", "tags": "1110111010001000001010101001111100010000111001100100101001011110011001011121111112121222212121211222122211121122221211122121211222111122222211211111111111111111111", "positions_angstrom": [[3.78, 9.045, 12.626], [8.198, 0.984, 9.325], [2.179, 5.786, 9.745], [2.651, 1.291, 7.341], [4.418, 0.019, 12.866], [10.432, 9.959, 12.392], [5.577, 1.145, 13.028], [8.625, 1.405, 6.231], [9.993, 2.766, 15.672], [2.862, 2.906, 7.271], [1.826, 6.92, 8.624], [10.411, 3.842, 6.181], [4.614, 3.818, 17.522], [6.499, 3.457, 7.504], [7.624, 4.631, 7.548], [4.256, 3.054, 6.35], [7.015, 5.874, 6.725], [8.949, 10.359, 5.809], [1.082, 0.053, 14.74], [7.37, 8.236, 5.683], [0.216, 0.478, 11.151], [3.783, 0.12, 7.378], [3.028, 4.443, 10.139], [3.461, 9.398, 6.347], [0.806, 9.382, 13.68], [7.291, 8.768, 8.889], [8.755, 1.414, 7.874], [5.263, 2.434, 12.037], [2.173, 4.298, 13.132], [7.986, 3.933, 10.383], [0.357, 1.974, 11.703], [7.906, 4.794, 19.33], [2.096, 7.242, 5.478], [6.136, 8.044, 7.999], [7.091, 1.838, 5.745], [10.313, 8.268, 14.275], [9.135, 4.276, 7.094], [0.604, 6.722, 5.965], [6.324, 7.329, 6.535], [3.176, 3.6, 8.73], [2.27, 8.883, 13.17], [2.471, 3.816, 11.528], [7.687, 2.36, 10.038], [7.843, 4.937, 9.112], [9.776, 2.42, 5.599], [7.272, 8.028, 10.299], [1.586, 8.349, 9.339], [1.421, 3.504, 6.764], [3.222, 7.095, 7.801], [8.785, 2.768, 13.123], [3.409, 7.758, 6.323], [8.639, 8.682, 7.93], [5.398, 4.067, 11.954], [4.869, 7.239, 5.814], [3.631, 8.81, 10.995], [10.0, 7.893, 5.7], [8.78, 8.806, 6.281], [1.664, 0.124, 10.481], [7.026, 10.352, 9.137], [6.91, 4.456, 11.482], [10.054, 3.26, 12.271], [5.09, 4.891, 13.292], [9.473, 4.095, 10.995], [5.224, 0.85, 7.154], [3.758, 9.966, 8.839], [7.544, 3.129, 15.952], [4.584, 4.778, 10.635], [0.204, 5.249, 5.345], [0.657, 6.54, 7.582], [2.626, 9.473, 9.893], [5.748, 2.313, 6.632], [9.452, 0.358, 10.154], [3.748, 8.049, 17.716], [0.814, 2.324, 19.962], [7.842, 2.522, 23.65], [6.769, 8.502, 15.702], [10.076, 7.819, 19.387], [0.254, 4.312, 19.492], [7.245, 6.714, 16.722], [5.992, 2.673, 20.06], [5.594, 6.049, 15.667], [2.592, 6.027, 23.644], [4.743, 8.144, 19.542], [10.283, 2.525, 23.593], [8.79, 0.219, 15.377], [7.844, 6.021, 23.645], [2.585, 9.526, 23.647], [10.237, 7.778, 21.636], [8.988, 7.774, 23.223], [5.247, 10.281, 17.241], [6.401, 9.522, 22.122], [1.848, 1.31, 17.308], [8.989, 0.771, 23.225], [8.889, 9.413, 19.69], [7.514, 4.269, 21.833], [9.101, 5.883, 19.644], [9.88, 0.562, 17.951], [3.735, 0.773, 23.223], [4.987, 0.772, 21.638], [7.516, 0.77, 21.837], [4.496, 4.036, 19.433], [4.988, 7.771, 21.636], [3.735, 7.775, 23.22], [3.738, 4.274, 23.224], [2.091, 0.73, 19.238], [6.15, 9.5, 20.082], [7.705, 4.9, 17.66], [1.152, 6.027, 22.117], [9.074, 0.893, 19.707], [2.613, 5.992, 16.155], [6.402, 6.021, 22.122], [7.515, 7.773, 21.835], [4.987, 4.272, 21.64], [10.239, 0.773, 21.637], [3.632, 2.063, 19.467], [10.284, 6.026, 23.59], [2.482, 6.394, 18.164], [7.073, 0.459, 12.962], [7.328, 0.949, 18.801], [2.265, 7.777, 21.829], [2.266, 0.776, 21.831], [3.706, 9.942, 19.5], [6.4, 2.519, 22.123], [7.906, 1.761, 14.519], [1.149, 9.527, 22.118], [1.028, 9.624, 19.993], [5.37, 0.824, 19.451], [10.279, 9.527, 23.592], [1.152, 2.525, 22.12], [2.59, 2.526, 23.649], [2.876, 3.508, 14.347], [8.904, 7.638, 17.436], [10.325, 4.587, 17.442], [8.804, 5.528, 15.43], [5.026, 9.522, 23.59], [8.988, 4.27, 23.22], [5.032, 2.522, 23.597], [5.034, 6.026, 23.596], [7.837, 9.522, 23.656], [2.266, 4.275, 21.833], [6.47, 5.364, 19.838], [0.186, 0.984, 16.212], [10.238, 4.271, 21.634], [3.988, 6.485, 14.492], [5.797, 1.808, 14.505], [0.954, 7.652, 17.913], [0.535, 4.141, 13.187], [0.228, 6.868, 15.934], [4.055, 8.476, 15.257], [5.051, 8.735, 16.609], [5.409, 3.78, 15.474], [3.986, 6.193, 19.536], [6.137, 7.777, 18.021], [8.778, 3.382, 19.473], [2.508, 5.879, 13.281], [2.472, 3.494, 16.591], [2.204, 4.387, 18.641], [8.154, 9.081, 13.798], [4.743, 7.775, 12.954], [1.058, 6.169, 19.996], [5.445, 7.047, 10.818], [7.863, 9.722, 17.47], [8.981, 4.149, 16.381]]}, "structure_after_r2SCAN": {"cell_angstrom": [10.5, 10.5, 29.0], "elements": "Si Si O O O O Si Si O Si Si Si O O Si O O O O O Si Si Si O Si Si O O Si Si O Si O O O O O Si Si O O O O O O O O O O O Si O Si O O O Si O O O Si O O O O O O O O Si Si O O O O O Hf Hf Hf O O O Hf O O O O O Hf O Hf O Hf O O O O Hf O O Hf O Hf Hf Hf O O Hf Hf O Hf O O O O O Hf O O O O O Hf Hf Hf O Hf O Hf O O O O O O Hf O O O O O Hf O Hf O O O Ca O V Ca O O O O Ca O Ca O O Ca Ca V", "tags": "1110111010001000001010101001111100010000111001100100101001011110011001011121111112121222212121211222122211121122221211122121211222111122222211211111111111111111111", "positions_angstrom": [[3.737, 8.958, 12.557], [8.192, 0.982, 9.319], [2.163, 5.788, 9.736], [2.651, 1.291, 7.341], [4.342, -0.044, 12.743], [10.397, 9.873, 12.28], [5.509, 1.078, 12.88], [8.625, 1.405, 6.231], [9.847, 2.675, 15.475], [2.862, 2.906, 7.271], [1.826, 6.92, 8.624], [10.411, 3.842, 6.181], [4.49, 3.823, 17.335], [6.499, 3.457, 7.504], [7.624, 4.631, 7.548], [4.256, 3.054, 6.35], [7.015, 5.874, 6.725], [8.949, 10.359, 5.809], [1.014, -0.121, 14.648], [7.37, 8.236, 5.683], [0.215, 0.451, 11.112], [3.783, 0.12, 7.378], [3.0, 4.438, 10.118], [3.461, 9.398, 6.347], [0.742, 9.24, 13.556], [7.291, 8.768, 8.889], [8.755, 1.414, 7.874], [5.208, 2.385, 11.899], [2.117, 4.263, 13.028], [7.98, 3.913, 10.367], [0.335, 1.921, 11.726], [7.772, 4.761, 19.128], [2.096, 7.242, 5.478], [6.136, 8.044, 7.999], [7.091, 1.838, 5.745], [10.216, 8.123, 14.074], [9.135, 4.276, 7.094], [0.604, 6.722, 5.965], [6.324, 7.329, 6.535], [3.176, 3.6, 8.73], [2.21, 8.758, 13.042], [2.409, 3.744, 11.446], [7.663, 2.351, 10.013], [7.843, 4.937, 9.112], [9.776, 2.42, 5.599], [7.27, 8.038, 10.302], [1.558, 8.364, 9.287], [1.421, 3.504, 6.764], [3.222, 7.095, 7.801], [8.682, 2.747, 12.988], [3.409, 7.758, 6.323], [8.639, 8.682, 7.93], [5.37, 4.017, 11.88], [4.869, 7.239, 5.814], [3.603, 8.724, 10.92], [10.0, 7.893, 5.7], [8.78, 8.806, 6.281], [1.673, 0.129, 10.451], [7.026, 10.352, 9.137], [6.887, 4.432, 11.443], [10.009, 3.221, 12.224], [5.037, 4.823, 13.212], [9.489, 4.06, 10.924], [5.224, 0.85, 7.154], [3.758, 9.966, 8.839], [7.425, 3.035, 15.802], [4.552, 4.763, 10.592], [0.204, 5.249, 5.345], [0.657, 6.54, 7.582], [2.612, 9.461, 9.867], [5.748, 2.313, 6.632], [9.468, 0.363, 10.098], [3.633, 8.051, 17.491], [0.69, 2.336, 19.736], [7.707, 2.534, 23.42], [6.667, 8.433, 15.48], [9.934, 7.804, 19.162], [0.12, 4.308, 19.271], [7.11, 6.687, 16.542], [5.868, 2.686, 19.833], [5.443, 5.999, 15.558], [2.457, 6.038, 23.413], [4.622, 8.162, 19.322], [10.148, 2.537, 23.362], [8.701, 0.118, 15.169], [7.709, 6.032, 23.415], [2.45, 9.538, 23.417], [10.102, 7.789, 21.406], [8.853, 7.786, 22.992], [5.169, 10.256, 17.008], [6.266, 9.534, 21.892], [1.729, 1.295, 17.108], [8.854, 0.783, 22.994], [8.746, 9.394, 19.47], [7.38, 4.28, 21.603], [8.973, 5.852, 19.425], [9.744, 0.549, 17.746], [3.6, 0.785, 22.993], [4.852, 0.784, 21.408], [7.382, 0.781, 21.606], [4.354, 4.055, 19.235], [4.853, 7.783, 21.406], [3.6, 7.786, 22.99], [3.603, 4.286, 22.994], [1.966, 0.734, 19.04], [6.021, 9.513, 19.85], [7.584, 4.854, 17.457], [1.017, 6.038, 21.886], [8.937, 0.876, 19.504], [2.467, 5.981, 15.962], [6.267, 6.032, 21.891], [7.381, 7.785, 21.604], [4.852, 4.284, 21.409], [10.104, 0.785, 21.407], [3.502, 2.073, 19.238], [10.149, 6.038, 23.36], [2.355, 6.406, 17.969], [7.003, 0.399, 12.784], [7.203, 0.945, 18.581], [2.13, 7.789, 21.598], [2.132, 0.788, 21.601], [3.582, 9.952, 19.258], [6.266, 2.531, 21.893], [7.825, 1.678, 14.362], [1.014, 9.538, 21.887], [0.886, 9.639, 19.766], [5.245, 0.842, 19.22], [10.145, 9.538, 23.362], [1.017, 2.537, 21.889], [2.455, 2.538, 23.418], [2.849, 3.502, 14.24], [8.781, 7.596, 17.247], [10.196, 4.543, 17.209], [8.634, 5.452, 15.211], [4.891, 9.534, 23.36], [8.854, 4.282, 22.99], [4.897, 2.534, 23.366], [4.899, 6.038, 23.366], [7.702, 9.534, 23.425], [2.131, 4.287, 21.603], [6.343, 5.367, 19.611], [0.08, 0.911, 16.03], [10.103, 4.283, 21.404], [3.877, 6.434, 14.377], [5.72, 1.723, 14.357], [0.831, 7.657, 17.697], [0.483, 4.11, 13.141], [0.072, 6.763, 15.772], [3.947, 8.464, 15.042], [4.946, 8.71, 16.394], [5.296, 3.706, 15.313], [3.86, 6.21, 19.33], [6.017, 7.772, 17.813], [8.652, 3.355, 19.27], [2.462, 5.838, 13.085], [2.357, 3.451, 16.448], [2.081, 4.4, 18.449], [8.083, 8.978, 13.573], [4.726, 7.699, 12.843], [0.922, 6.177, 19.765], [5.43, 7.005, 10.746], [7.735, 9.692, 17.276], [8.828, 4.088, 16.178]]}, "run_times": ["melt and quench of 2 cells with the learned potential PET-MAD, 64 runs (163 atoms): 2,409 to 5,309 s each on 4 vCPUs (AMD EPYC, Intel Xeon).", "r²SCAN relaxation, 127 runs (163 atoms): 123 to 1,104 s each on 16 vCPUs (AMD EPYC, Intel Xeon).", "HSE06 single point, 4 runs (163 atoms): 705 to 958 s each on 16 vCPUs (AMD EPYC, Intel Xeon)."]}